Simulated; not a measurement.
{"formula": "Cr7TiO12", "space_group": "P1", "property": "effective masses", "method": {"name": "r²SCAN+U without spin–orbit coupling or phonons, as the bare bands' conductivity masses, averaged over each edge's carriers at 300 K", "program": "The DFT code and BoltzTraP2 26.3.1"}, "notes": ["A carrier's mass is the harmonic mean over directions.", "The distance to the next band is the least at one k-point, among the states within 0.1 eV of the edge.", "A density-of-states mass is that of one band with both spins which would hold as many carriers.", "The moments are held in their order, which a real crystal may have lost at 300 K. Another order, even of nearly the same energy, can halve or double a heavy mass.", "Values are capped at 50 mₑ. A heavier mass is only rough, and the interpolation's noise can make it far too light.", "The calculated cell is nearly 2 copies of a smaller one. That folds the bands, so the next band can be the same one, brought from another wavevector.", "These masses can depend strongly on the U, and with the same U two codes differed by a quarter in one of our tests. Real carriers in such a crystal may hop as small polarons, which are left out.", "The remaining notes are on the crystal's structure and ground state.", "In our tests on oxides, the gap in r²SCAN with a U missed measured ones by 0.5 eV on average, and was about as often too wide as too narrow.", "r²SCAN+U can choose the wrong magnetic order, or give one to a crystal that really has none."], "caution": "Some of these results are doubtful; see the notes after them.", "structure": {"cell": {"a": 4.989, "b": 5.392, "c": 7.365, "alpha": 96.07, "beta": 90.32, "gamma": 89.75}, "sites": [["Cr", "1a", 0, 0, 0], ["Cr", "1a", -0.0031, 0.0021, 0.5013], ["Cr", "1a", -0.0023, 0.3894, 0.8035], ["Cr", "1a", 0.4969, 0.8925, 0.3081], ["Cr", "1a", 0.4992, 0.8928, 0.8061], ["Cr", "1a", 0.4969, 0.5022, 0.5052], ["Cr", "1a", 0.4992, 0.5024, 0.9975], ["Ti", "1a", -0.0061, 0.3968, 0.2977], ["O", "1a", 0.1597, 0.3455, 0.0487], ["O", "1a", 0.1511, 0.0426, 0.7494], ["O", "1a", 0.1974, 0.7013, 0.4055], ["O", "1a", 0.3021, 0.1981, 0.4046], ["O", "1a", 0.3452, 0.5451, 0.7507], ["O", "1a", 0.3472, 0.8487, 0.0558], ["O", "1a", 0.652, 0.8481, 0.5572], ["O", "1a", 0.6459, 0.543, 0.2518], ["O", "1a", 0.6945, 0.1965, 0.9031], ["O", "1a", 0.8049, 0.6957, 0.903], ["O", "1a", 0.8412, 0.3464, 0.5589], ["O", "1a", 0.8473, 0.0327, 0.2482]], "relaxed_in": "r²SCAN+U (U = 1 eV on Cr and 1.4 eV on Ti)", "starting_structure": "a calculated one from the Materials Project"}, "values": {"electron_mass_mₑ": 3.3, "electron_masses_by_direction_mₑ": {"at 7° from [1−1−1]": 2.3, "at 14° from [1−11]": 2.6, "at 9° from [110]": 9.6}, "electron_density_of_states_mass_mₑ": 3.3, "effective_density_of_conduction_states_at_300_K_per_cm3": 1.5e+20, "distance_to_the_next_conduction_band_of_its_spin_eV": 0.1, "distance_to_the_conduction_bottom_of_the_other_spin_eV": 0.13, "hole_mass_mₑ": 9.8, "hole_masses_by_direction_mₑ": {"along [110]": 3.4, "at 12° from [1−1−1]": "over 50", "at 13° from [1−11]": "over 50"}, "hole_density_of_states_mass_mₑ": 12, "effective_density_of_valence_states_at_300_K_per_cm3": 1.1e+21, "distance_to_the_next_valence_band_of_its_spin_eV": 1.75, "distance_to_the_valence_top_of_the_other_spin_eV": 1.72}, "ground_state": {"method": "r²SCAN+U", "program": "dft", "energy_above_hull_meV_per_atom": 11, "magnetic_order": "ferrimagnetic"}, "notes_on_the_results": {"notes": ["Holes: 3.35 mₑ along [110], 190 at 12° from [1−1−1] and 250 at 13° from [1−11], with a harmonic mean of 9.76. Their density-of-states mass, that of one band with both spins which would hold as many carriers as all their valleys do, is 12.1 mₑ. At the edge's own wavevector, the next band of its spin lies 1.92 eV lower. Among the states within 0.1 eV of the edge, that vertical distance falls to about 1.75 eV. The other spin's edge lies about 1.72 eV lower.", "The gap of these bands, 1.06 eV, is well under HSE06's, 1.99, but HSE06 can overstate the gaps of such compounds, so either may be the nearer.", "The remaining notes are on the crystal's structure and ground state.", "The lowest calculated mixture of competing phases rests on the fitted energy of Cr, with which that metal's compounds are usually off by 0.1 eV for each of its atoms, and seldom by over 0.3. Alloys and other metal-rich compounds of Cr are left out in r²SCAN+U, and one of them might lower the mixture."], "on_the_method": {"known_error": "We have no test on magnets or on bands as narrow as its electrons' and holes', whose masses depend strongly on the functional and the U, and whose real carriers often hop as small polarons."}}, "run_times": {"this_property": ["r²SCAN+U single point with band energies, 6 runs (20 atoms, 200 k-points, spin-polarised): from 44 s (bands at 1 k-point) to 2.0 min (bands at 320 k-points) on 16 vCPUs (AMD EPYC), summing to 8.1 min.", "BoltzTraP2, band interpolation and Boltzmann transport (20 atoms, 9 bands, 464 irreducible k-points): 14 s on 4 vCPUs (AMD EPYC).", "Together these used 2.2 vCPU-hours."]}}